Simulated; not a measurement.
{"formula": "La4SiBr6", "space_group": "Pbam", "property": "relaxed structure and formation energy", "method": {"name": "r²SCAN+rVV10", "program": "dft"}, "notes": ["A learned potential took the relaxation's first steps, and DFT finished it. No distortion of lower symmetry was looked for, except any that an order of spins or orbitals brings, so the crystal may be unstable against one.", "The hull is built from a list of measured and predicted phases of these elements, in the same method. Most of those were relaxed by a learned potential and then loosely by DFT, which in a few left the potential's cell as it was.", "The states at the Fermi level are averaged over about 0.1 eV.", "A label such as La1 counts that element's sites, in the structure's order.", "The formation energy is relative to double hcp La, diamond Si and solid Br₂.", "Our list of phases has no other structure of this formula, so none was compared."], "values": {"formation_energy_eV_per_atom": -1.883, "energy_above_hull_meV_per_atom": 44, "cohesive_energy_eV_per_atom": 4.67, "band_gap_eV": 0.0, "states_at_fermi_level_per_eV_per_atom": 0.38, "unenhanced_sommerfeld_coefficient_mJ_per_K2_per_mol_of_atoms": 0.88, "density_g_per_cm3": 4.11, "volume_Å3_per_atom": 39.01, "magnetic_order": "none", "dimensions_of_bonding": 3, "is_polar": false, "nearest_neighbours_Å": {"La–Si": 2.9, "La–Br": 3.04}, "neighbours": {"La1": "1 Si at 2.90 Å and 5 Br (4 at 3.04 and 1 at 3.09 Å)", "La2": "2 Si at 2.97 Å and 4 Br (2 at 3.10 and 2 at 3.11 Å)", "Si": "6 La (2 at 2.90 and 4 at 2.97 Å) [octahedron]", "Br1": "3 La (1 at 3.09 and 2 at 3.11 Å)", "Br2": "3 La (2 at 3.04 and 1 at 3.10 Å)", "Br3": "3 La (2 at 3.04 and 1 at 3.10 Å)"}, "lowest_mixture_of_other_formulas": [{"formula": "La3SiBr3", "space_group": "I4_132", "share_of_atoms": 0.636, "formation_energy_eV_per_atom": -1.713, "structure_is_from": "the Materials Project"}, {"formula": "LaBr3", "space_group": "P6_3/m", "share_of_atoms": 0.364, "formation_energy_eV_per_atom": -2.301, "structure_is_from": "the Materials Project"}], "energy_above_that_mixture_meV_per_atom": 44}, "structure": {"cell": {"a": 13.737, "b": 14.56, "c": 4.291}, "sites": [["La", "4g", 0.1134, 0.1682, 0], ["La", "4h", 0.1263, 0.9243, 0.5], ["Si", "2a", 0, 0, 0], ["Br", "4g", 0.2296, 0.35, 0], ["Br", "4h", 0.0107, 0.7413, 0.5], ["Br", "4h", 0.2471, 0.6007, 0.5]], "relaxed_in": "r²SCAN+rVV10", "before_relaxation": {"source": "a guess, made by putting other elements into another crystal's structure, and relaxing or resizing it with learned potentials", "space_group": "Pbam", "cell": {"a": 13.897, "b": 14.784, "c": 4.36}, "sites": [["La", "4g", 0.1165, 0.1635, 0], ["La", "4h", 0.1231, 0.9222, 0.5], ["Si", "2a", 0, 0, 0], ["Br", "4g", 0.241, 0.3414, 0], ["Br", "4h", 0.0029, 0.7446, 0.5], ["Br", "4h", 0.2476, 0.5951, 0.5]]}}, "notes_on_the_results": {"notes": ["Through its 5 Br, La1 shares edges with 2 La, and corners with 6 La (La–Br–La 85 to 129°). Through its 4 Br, La2 shares corners with 8 La (La–Br–La 85 to 129°). That count leaves out Si.", "No lower state came from starting with parallel or opposed spins."], "on_the_method": {"known_error": "On compounds with a large volume per atom in our tests, it missed measured formation enthalpies by 0.06 eV per atom and volumes by 1.7% on average. Its competing phases and elements may have used any of our builds. Put on one zero, their energies agreed within 0.13 meV per atom in nine of ten, but about one magnetic run in fifty ended in another state."}}, "run_times": {"relaxation_and_ground_state": ["The learned potential PET-MAD, first guess at the structure, which DFT may not use (22 atoms): 10 s on 4 vCPUs (AMD EPYC).", "r²SCAN+rVV10 single point, 9 runs (spin-polarised): from 10 s to 31 s (both of those: 22 atoms, 24 k-points, light settings) on 16 vCPUs, summing to 2.7 min.", "r²SCAN+rVV10 single point (22 atoms, 24 k-points, light settings): 26 s on 4 vCPUs (Intel Xeon).", "r²SCAN+rVV10 relaxation, 2 runs (22 atoms): 24 s (60 k-points, 7 steps) and 57 s (108 k-points, 5 steps) on 16 vCPUs.", "r²SCAN+rVV10 single point with band energies (22 atoms, 81 k-points, bands at 87 k-points): 42 s on 16 vCPUs (AMD EPYC).", "Together these used 78 vCPU-minutes."]}}